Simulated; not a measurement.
{"title": "Selective deposition: a molecule's loss from a full layer of BuSH [butanethiol] on bare TiC(100), by heat", "notation": "A star marks what is bound to the surface. Where an atom or a bond is called the face's, it may be the layer's.", "scope": "Only a few sorts of loss were searched, and “the by-product” is whatever leaves the layer. The molecule's going back as it came isn't among them. What a scission leaves on the metal wasn't followed further. No other isomer of what leaves was searched.", "series": [{"series": "Selective deposition: a molecule's loss from a layer of BuSH [butanethiol] on each surface, by heat", "what_changes": "the surface"}, {"series": "Selective deposition: a molecule's loss from a layer of each inhibitor on bare TiC(100), by heat", "what_changes": "the inhibitor"}], "method": {"slab": "The slab was cut from the bulk crystal, with 4 atomic layers. The lowest 2 are held at the bulk's places. It carries a layer of C₄H₉S and H from BuSH, held by S–C bonds (BuSH → C₄H₉S* + H*), with 3 in the cell, or 2.5 per nm². Learned potentials proposed that packing, and it's full by our own criterion. For each sort of loss up to three molecules were tried, from the half that the potential finds better held (or the nearest pairs, for a disulfide), and the easiest is given. A weaker one may go sooner, and the last ones later. For this record DFT relaxed all but the 52 held atoms of the slab's 149 (Ti₅₂C₆₄H₃₀S₃), in a periodic cell of 11.02 by 11.02 Å at 90° (1.21 nm²) that is 27.5 Å high.", "dft": "Plane-wave PAW DFT, with a cutoff of 510 eV (around which the plane waves fade out), a 2×2 mesh of k-points shifted from Γ by 0.5 and 0.5 of a step, Gaussian smearing of 0.2 eV and a dipole correction. Each gas is one molecule in a box, at the same cutoff. Structures were converged on r²SCAN+rVV10's own forces, to 0.03 eV/Å unless a doubt says otherwise, by our optimiser, in which a learned potential only chooses the next point. Each energy is then a single point with a search for lower electronic states, magnetic ones included. The values in optB88-vdW, rev-vdW-DF2 and RPBE are such single points on r²SCAN+rVV10's structures, and not those methods' own minima or saddles. RPBE has no dispersion term, so can put a state that dispersion binds, as it does a large adsorbed molecule, far too high.", "search_for_reactions": "The sorts of reaction were chosen by rule, from the molecule's groups and the face's sites. Each was searched with the potential PET-MAD (PET-MAD-S 1.6, learned from r²SCAN without spin), with D3(BJ) added, from many conformers at a few sites of each kind, by climbing from half-made bonds and by driving them. DFT followed the likeliest paths of the likeliest sorts, going by their tops and by how firmly their products are held. A product is its own path's, and a lower one may lie at another site. A saddle has a negative curvature in DFT, and was followed down on both sides. No barrier was searched for between the layer and a path's own start. A lower path, or another reaction altogether, may exist.", "warnings": "The optimiser's points go through the program's interface for dynamics, which can warn of a trajectory's energy whenever the search jumps to an unrelated structure. A real change of electronic state at a given structure shows against its single point, and is then listed as a doubt.", "states": "All of these are r²SCAN+rVV10's, unless a key names another method. An atom's number is its place in the cell, and a bonded neighbour is any atom within about 1.3 times the sum of the covalent radii, which at a saddle can be a mere contact. Energies count from the surface before the step, with any arriving gas far away. An imaginary wavenumber is from DFT's curvature along a direction that the optimiser's model gave, so its size is a lower limit. Atoms' moments are Hirshfeld's. Where a molecule has no bound empty level, its LUMO is a state of its box. The dipole is the whole cell's, and is positive where its positive end is on top. Lists of vibrations hold the other atoms still, and so can give a smaller imaginary one. Positions are those of the molecule and the atoms that hold it, with the vacuum along +z."}, "known_errors": ["This method's transition states missed our check against measurements: r²SCAN+rVV10 put 18 of 19, mostly of small molecules on silicon and metals, lower against the gas than experiments do, and was off by 0.38 eV on average (76% of their mean size, or 3.7 decades in a rate at 250 °C), and rev-vdW-DF2 by 0.30 eV (59%). A second check judged r²SCAN+rVV10's mean errors by pass marks that we fixed beforehand. Its measurements are mostly of small molecules, and its desorptions mostly of weakly bound ones, near 200 K. The 55 free-energy barriers to desorption from metals were 22% off, mostly too high, which passes, but is no better than guessing one value for all (rev-vdW-DF2 was 30% off, mostly too low, and misses). Without Au and Ag r²SCAN+rVV10's error is 32%, which would miss. The 31 on bare oxides and graphite were 18% off, which passes (rev-vdW-DF2 was 29% off, and misses). The 20 prefactors of desorption were 1.5 decades off, mostly too high, which only just passes, but is no better than guessing one value for all. The 16 free-energy barriers to a first reaction on metals were 26% off, mostly too low, which misses (rev-vdW-DF2 was 26% off, mostly too low, and misses). The 14 free-energy barriers to a layer's decomposition on metals were 51% off, mostly too high, which misses, and is no better than guessing one value for all (rev-vdW-DF2 was 50% off, and misses). The worst was four times too high, in a perfect layer that left its fragments no free site, and 3 more layers gave no value. The 10 chances that a precursor reacts at a collision were 4.2 decades off, too high in 8, which misses, and is no better than guessing one value for all (rev-vdW-DF2 was 4.0 decades off, too high in 8, and misses). About half of those references are our estimates from the dose that saturates a face, whereas the calculation is for its best site. The 12 chances that H₂ or CH₄ reacts at a collision with a metal were 1.6 decades off, too high in 12, which passes (rev-vdW-DF2 was 1.0 decades off, too high in 10, and passes). The 43 full layers' densities were 27% off, which misses. On metals the outcome was right for 42 of 43 molecules that react on heating, and 18 of 27 that leave whole, which misses. Another 5 of its slowest cases hadn't ended. No rate was checked for a precursor of Mo, Ru or Hf, on a native oxide, or for any precursor on a layer.", "Outside the rates, energies are electronic ones, extrapolated to no smearing, with no zero-point, thermal or entropy terms and no spin–orbit coupling. They hold for this slab and coverage, and the slab's size wasn't varied for this case.", "The layer is one small, perfect patch, and its neighbours' rearranging adds noise to every energy. A molecule beside a gap, a step or an earlier loss may go much sooner. One that has made further bonds to the face or to its neighbours, which this layer leaves out, may go much later.", "These are calculated steps on ideal slabs, and no forecast of whether or where a film grows, even where the methods agree. A rule that we built on such steps called 22 of 50 published cases of selective deposition rightly (44%), where always saying “no selectivity” gets 25."], "doubts": ["Some of these results are doubtful; see the notes after them."], "reactions": [{"sort": "loss of an alkene", "equation": "C₄H₉S* → C₄H₈ + SH*", "reacting_bonds": {"where_the_path's_search_began": "with a hydrogen going to an S atom bonded to two C and two Ti, for the second molecule that was tried", "bonds_to_form": ["H131–S124"], "bonds_to_break": ["S124–C123", "C122–H131"]}, "outcome": "Two saddles were found on the path.", "values": [{"quantity": "energy of the highest saddle, from the surface before it", "eV": {"r²SCAN+rVV10": 1.51, "optB88-vdW": 1.35, "rev-vdW-DF2": 1.36, "RPBE": 1.26}, "agreement": "The slab's 3 methods with dispersion agree on the sign, and span 0.16 eV, or 11% of r²SCAN+rVV10's value. RPBE, without dispersion, has the same sign as r²SCAN+rVV10."}, {"quantity": "reaction energy with all the products on the surface, from the surface before it"}, {"quantity": "reaction energy with the by-product in the gas, from the surface before it"}, {"quantity": "desorption energy of the by-product, which includes the surface's relaxation afterwards, with no barrier searched for", "eV": {"r²SCAN+rVV10": 0.54, "optB88-vdW": 0.66, "rev-vdW-DF2": 0.51, "RPBE": -0.26}, "agreement": "The slab's 3 methods with dispersion agree on the sign, and span 0.15 eV, or 28% of r²SCAN+rVV10's value. RPBE, without dispersion, has the opposite sign to r²SCAN+rVV10."}], "states": [{"state": "the path's start", "is": "a minimum", "energy_eV": 0.13, "lengths_Å": {"H131–S124": 2.9, "S124–C123": 1.86, "C122–H131": 1.1}}, {"state": "saddle 1", "is": "a saddle", "energy_eV": 0.8, "lengths_Å": {"H131–S124": 2.9, "S124–C123": 2.49, "C122–H131": 1.1}, "angles_deg": {"C123–S124–H131": 46, "C122–H131–S124": 88}, "imaginary_wavenumber_per_cm": 339, "bonded_neighbours_Å": {"C122": "H131 1.10, H130 1.10, C123 1.49, C121 1.52", "C123": "H132 1.08, H133 1.09, C122 1.49", "S124": "C96 1.75, Ti87 2.55, Ti83 2.76, Ti88 2.95", "H131": "C122 1.10"}, "bader_charges_e": {"C122": 0.07, "C123": -0.11, "S124": -0.38, "H131": -0.02}, "moments_muB": {"cell": 0.6, "C122": 0.03, "C123": 0.38, "S124": 0.03, "H131": 0.01}, "work_function_eV": 2.95, "dipole_e_Å": 0.75}, {"state": "intermediate 1", "is": "a minimum", "energy_eV": 0.46, "lengths_Å": {"H131–S124": 2.85, "S124–C123": 3.69, "C122–H131": 1.1}}, {"state": "saddle 2", "is": "a saddle", "energy_eV": 1.51, "lengths_Å": {"H131–S124": 1.62, "S124–C123": 3.65, "C122–H131": 1.4}, "angles_deg": {"C123–S124–H131": 22, "C122–H131–S124": 172}, "imaginary_wavenumber_per_cm": 1708, "bonded_neighbours_Å": {"C122": "H130 1.10, H131 1.40, C123 1.38, C121 1.52", "C123": "H133 1.08, H132 1.08, C122 1.38", "S124": "H131 1.62, C96 1.79, Ti83 2.53, Ti87 2.55", "H131": "C122 1.40, S124 1.62"}, "bader_charges_e": {"C122": -0.09, "C123": -0.13, "S124": -0.41, "H131": 0.14}, "work_function_eV": 2.9, "dipole_e_Å": 0.79}, {"state": "the path's end", "is": "a minimum", "energy_eV": 1.03, "lengths_Å": {"H131–S124": 1.37, "S124–C123": 4.1, "C122–H131": 2.47}, "bonded_neighbours_Å": {"C122": "H130 1.09, C123 1.33, C121 1.50", "C123": "H132 1.08, H133 1.09, C122 1.33", "S124": "H131 1.37, C96 1.82, Ti87 2.56, Ti83 2.66", "H131": "S124 1.37"}, "bader_charges_e": {"C122": -0.06, "C123": -0.07, "S124": -0.2, "H131": -0.02}, "work_function_eV": 2.79, "dipole_e_Å": 0.86}, {"state": "the surface after the step", "is": "a minimum", "lengths_Å": {"H131–S124": 1.4}, "bonded_neighbours_Å": {"S124": "H131 1.40, C96 1.78, Ti87 2.57, Ti88 2.96, Ti83 3.01", "H131": "S124 1.40"}, "bader_charges_e": {"S124": -0.14, "H131": -0.08}, "work_function_eV": 2.9, "dipole_e_Å": 0.79}, {"state": "the leaving gas", "is": "a molecule of C₄H₈", "bonded_neighbours_Å": {"C122": "H130 1.09, C123 1.33, C121 1.50", "C123": "H132 1.08, H133 1.08, C122 1.33"}, "bader_charges_e": {"C122": -0.03, "C123": -0.05}, "homo_lumo_gap_eV": {"r²SCAN+rVV10": 6.05}}], "vibrations_at_its_top": {"method": "r²SCAN+rVV10, harmonic, with imaginary wavenumbers written as negative", "moving_atoms": "C4H9S", "zero_point_energy_less_the_reactants_eV": -0.25, "wavenumbers_per_cm": [3217, 3123, 3095, 3077, 3027, 3013, 3011, 2986, 1538, 1494, 1485, 1467, 1414, 1396, 1324, 1292, 1268, 1242, 1169, 1113, 1047, 1004, 967, 921, 831, 780, 763, 562, 455, 400, 329, 309, 273, 226, 212, 112, 103, 87, 69, 51, 32, -1740]}, "positions_Å": {"saddle 2": "Ti83 0.85 6.73 12.38; Ti87 3.36 5.01 12.40; C96 2.98 7.22 12.61; C120 2.08 9.33 16.65; C121 3.57 9.46 16.37; C122 4.28 8.13 16.18; C123 5.57 8.08 15.68; S124 2.57 6.60 14.23; H125 1.55 8.86 15.82; H126 1.89 8.73 17.54; H127 1.62 10.32 16.81; H128 4.05 9.99 17.20; H129 3.73 10.10 15.49; H130 4.01 7.36 16.91; H131 3.47 7.51 15.22; H132 6.17 7.18 15.75; H133 6.03 8.93 15.18", "the surface after the step": "Ti83 0.84 6.73 12.34; Ti87 3.35 5.02 12.41; Ti88 5.15 7.64 12.34; C96 2.95 7.22 12.60; S124 3.12 6.74 14.31; H131 4.36 7.25 14.70"}}, {"sort": "S–C scission", "reacting_bonds": {"where_the_path's_search_began": "with the C brought to a Ti atom bonded to five C and eight Ti, for the first molecule that was tried", "bonds_to_break": ["S109–C108"], "pairs_that_the_search_drew_together": ["C108–Ti81"]}, "outcome": "One saddle was found on the path.", "values": [{"quantity": "energy of the highest saddle, from the surface before it", "eV": {"r²SCAN+rVV10": 0.72, "optB88-vdW": 0.65, "rev-vdW-DF2": 0.7, "RPBE": 0.76}, "agreement": "The slab's 3 methods with dispersion agree on the sign, and span 0.07 eV, or 10% of r²SCAN+rVV10's value. RPBE, without dispersion, has the same sign as r²SCAN+rVV10."}, {"quantity": "reaction energy with all the products on the surface, from the surface before it"}], "states": [{"state": "the saddle", "is": "a saddle", "energy_eV": 0.72, "lengths_Å": {"S109–C108": 2.52, "C108–Ti81": 3.02}, "imaginary_wavenumber_per_cm": 283, "bonded_neighbours_Å": {"Ti81": "C68 2.08, C94 2.12, C103 2.14, C102 2.17, C98 2.20, S109 2.91", "C108": "H118 1.08, H117 1.09, C107 1.49", "S109": "C98 1.75, Ti90 2.55, Ti85 2.77, Ti81 2.91"}, "bader_charges_e": {"Ti81": 1.77, "C108": -0.11, "S109": -0.38}, "moments_muB": {"cell": 0.69, "Ti81": 0.0, "C108": 0.41, "S109": 0.02}, "work_function_eV": 2.95, "dipole_e_Å": 0.75, "other_bonds_since_the_reactants": "Ti90–S109 formed"}, {"state": "the path's end", "is": "a minimum", "lengths_Å": {"S109–C108": 3.29, "C108–Ti81": 3.15}, "bonded_neighbours_Å": {"Ti81": "C68 2.08, C94 2.12, C103 2.14, C102 2.16, C98 2.19", "C108": "H118 1.08, H117 1.08, C107 1.48", "S109": "C98 1.77, Ti85 2.54, Ti90 2.66, Ti89 2.94"}, "bader_charges_e": {"Ti81": 1.78, "C108": -0.14, "S109": -0.51}, "moments_muB": {"cell": -0.95, "Ti81": -0.02, "C108": -0.64, "S109": -0.02}, "work_function_eV": 3.08, "dipole_e_Å": 0.66, "other_bonds_since_the_reactants": "Ti90–S109 formed"}]}], "rates": {"about": "Rates are by transition-state theory, from each named method's energies on r²SCAN+rVV10's structures, with a value for each temperature. The spread is the range of the methods' logarithms. rev-vdW-DF2 and optB88-vdW are close kin, so their agreement shows little. Gases are ideal, with their translation, rigid rotation, symmetry number and spin. Calculated vibrations are r²SCAN+rVV10's harmonic ones, of the whole molecule and of the surface's light atoms that it engages. A small imaginary one counts as real, and any under 50 cm⁻¹ is raised to that. Estimated vibrations come from a rule of ours, which turns a gas's rigid motions into soft vibrations and is fitted to calculated ones, so their prefactors are only typical ones. On 919 calculated states, most of them outside that fit, it misses the free energy's thermal part by 12% on average (about 13-fold in a rate at 280 °C), and by far more with bulky ligands, so it's shifted to match a like calculated state where there is one. Every site is taken to cover 0.2 nm², to match the calculated one, to ignore its neighbours and to trap each molecule that strikes it while it's empty. Desorption follows from that by detailed balance. “At once” marks a constant over kT/h, about 10¹³ s⁻¹, where this theory fails and no spread is given. A reaction's rate is how fast an unreacted site is converted for good, if that were its only reaction. A product can fall back until its by-product leaves, or until a further step uses it up, which is assumed to take a second. Only the time that a site spends unreacted is counted, so a rate can exceed that step's. A layer's group that leaves as a molecule counts as lost only once it's in the gas. Tunnelling, other conformers and a weakly bound molecule's free gliding are left out, so the spread isn't the whole error. These are single steps on an ideal face, and not rates of growth.", "celsius": [150, 250, 350, 450], "reactions": [{"equation": "C₄H₉S* → C₄H₈ + SH*", "vibrations": "calculated", "over_its_transition_state": {"log10_prefactor_per_second_at_250_C": 14.5, "arrhenius_activation_energy_eV_at_250_C": {"r²SCAN+rVV10": 1.35, "rev-vdW-DF2": 1.2, "optB88-vdW": 1.19}, "log10_rate_constant_per_second": {"r²SCAN+rVV10": [-1.5, 1.5, 5.2], "rev-vdW-DF2": [0.3, 3.0, 4.8, 6.2], "optB88-vdW": [0.4, 3.1, 4.9, 6.3]}}, "desorption_of_its_by_product": {"log10_prefactor_per_second_at_250_C": 15.7, "arrhenius_activation_energy_eV_at_250_C": {"r²SCAN+rVV10": 0.43, "rev-vdW-DF2": 0.39, "optB88-vdW": 0.54}, "log10_rate_constant_per_second": {"r²SCAN+rVV10": [10.6, 11.6, 12.3, 12.7], "rev-vdW-DF2": [11.0, 11.9, 12.5, 12.9], "optB88-vdW": [9.2, 10.5, 11.3, 11.9], "spread": [1.8, 1.4, 1.2, 1.0]}}}, {"note": "By r²SCAN+rVV10 at 150 °C its product mostly falls back, so its rate rests on the assumed further step, and would be higher if that is quicker, as when its parts move apart on the metal or one of them desorbs.", "vibrations": "estimated", "over_its_transition_state": {"log10_prefactor_per_second_at_250_C": 14.5, "log10_rate_constant_per_second": {"r²SCAN+rVV10": [7.2, 8.6, 9.6, 10.3], "rev-vdW-DF2": [7.5, 8.8, 9.8, 10.4], "optB88-vdW": [8.2, 9.4, 10.2, 10.8], "spread": [1.0, 0.8, 0.6, 0.5]}}}]}, "notes_on_the_results": {"doubts": ["The layer is crowded, in that its weakest molecule gains 0.4 eV less than a lone one in r²SCAN+rVV10. Any one molecule's loss can relieve that, so a fast loss may only thin the layer.", "In C₄H₉S* → C₄H₉* + S* nothing was followed to the gas. Its products lie where the path ended, which may be far above their lowest places. So the molecule may decompose nearly as fast as it crosses that top."]}, "run_times": ["r²SCAN+rVV10 relaxation, with the learned potential PET-MAD choosing the steps, 2 runs (137 to 149 atoms): 199 to 367 s each on 16 vCPUs (AMD EPYC, Intel Xeon).", "r²SCAN+rVV10 single point, with a search for lower electronic states, 18 runs (137 to 149 atoms): 480 to 3,465 s each on 16 vCPUs (AMD EPYC, Intel Xeon).", "search for the step's paths with the learned potential PET-MAD and D3(BJ), 2 runs (149 atoms): 1,124 to 4,025 s each on 32 vCPUs (AMD EPYC, Intel Xeon).", "r²SCAN+rVV10 search for saddles and their ends in the DFT code, with the learned potential PET-MAD choosing the steps, 4 runs (149 atoms): 3,134 to 30,721 s each on 16 vCPUs (Intel Xeon).", "rev-vdW-DF2 single point, with a search for lower electronic states (149 atoms): 1,426 s on 16 vCPUs (Intel Xeon).", "optB88-vdW single point, with a search for lower electronic states (149 atoms): 1,006 s on 16 vCPUs (Intel Xeon).", "RPBE single point, with a search for lower electronic states (149 atoms): 427 s on 16 vCPUs (Intel Xeon).", "rev-vdW-DF2 single points on 2 structures in the DFT code, with a search for lower electronic states (149 atoms): 1,684 s on 16 vCPUs (Intel Xeon).", "optB88-vdW single points on 2 structures in the DFT code, with a search for lower electronic states (149 atoms): 967 s on 16 vCPUs (AMD EPYC).", "RPBE single points on 2 structures in the DFT code, with a search for lower electronic states (149 atoms): 843 s on 16 vCPUs (Intel Xeon).", "r²SCAN+rVV10 relaxation of a molecule in the DFT code, with the learned potential PET-MAD choosing the steps (12 atoms): 15 s on 8 vCPUs (AMD EPYC).", "r²SCAN+rVV10 single point of a molecule in the DFT code, with a search for lower electronic states (12 atoms): 26 s on 8 vCPUs (AMD EPYC).", "rev-vdW-DF2 single point of a molecule in the DFT code, with a search for lower electronic states (12 atoms): 69 s on 8 vCPUs (Intel Xeon).", "optB88-vdW single point of a molecule in the DFT code, with a search for lower electronic states (12 atoms): 70 s on 8 vCPUs (Intel Xeon).", "RPBE single point of a molecule in the DFT code, with a search for lower electronic states (12 atoms): 44 s on 8 vCPUs (Intel Xeon).", "rev-vdW-DF2 single points on 4 structures in the DFT code, with a search for lower electronic states (149 atoms): 1,091 s on 16 vCPUs (AMD EPYC).", "optB88-vdW single points on 4 structures in the DFT code, with a search for lower electronic states (149 atoms): 1,502 s on 16 vCPUs (AMD EPYC).", "RPBE single points on 4 structures in the DFT code, with a search for lower electronic states (149 atoms): 1,998 s on 16 vCPUs (Intel Xeon).", "r²SCAN+rVV10 force constants by finite differences in the DFT code, 4 runs (137 to 149 atoms): 346 to 4,897 s each on 16 vCPUs (AMD EPYC, Intel Xeon).", "r²SCAN+rVV10 force constants by finite differences in the DFT code (12 atoms): 699 s on 8 vCPUs (Intel Xeon)."]}